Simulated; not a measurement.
{"formula": "Cu2RhBr6", "space_group": "C2/m", "property": "relaxed structure and formation energy", "method": {"name": "r²SCAN+rVV10", "program": "dft", "known_error": "On layered crystals in our tests, it missed measured formation enthalpies by 0.08 eV per atom and volumes by 1.9% on average. Its competing phases and elements may have used any of our builds. Put on one zero, their energies agreed within 0.13 meV per atom in nine of ten, but about one magnetic run in fifty ended in another state."}, "notes": ["The hull is built from a list of measured and predicted phases of these elements, in the same method. Most of those were relaxed by a learned potential and then loosely by DFT, which in a few left the potential's cell as it was.", "In our tests the cohesive energies of 22 transition metals missed by 0.4 eV per atom on average, and a compound carries its elements' errors in proportion.", "The states at the Fermi level are averaged over about 0.1 eV.", "A label such as Br1 counts that element's sites, in the structure's order.", "The formation energy is relative to fcc Cu, fcc Rh and solid Br₂.", "Our list of phases has no other structure of this formula, so none was compared.", "r²SCAN binds monovalent Cu in halides too weakly against divalent Cu and the metal, by 0.3 to 0.5 eV for each Cu atom in our tests against measurement. So it makes the real CuCl, CuBr and CuI unstable, and halides with less Cu too stable.", "Without a U, r²SCAN+rVV10 can turn an insulating oxide or halide with moments into a metal.", "r²SCAN+rVV10 can give a metal moments that are too large, or that the real one lacks, and can choose the wrong order."], "caution": "Some of these results are doubtful; see the notes after them.", "values": {"formation_energy_eV_per_atom": -0.453, "energy_above_hull_meV_per_atom": 25, "cohesive_energy_eV_per_atom": 3.01, "band_gap_eV": 0.0, "states_at_fermi_level_per_eV_per_atom": 0.55, "unenhanced_sommerfeld_coefficient_mJ_per_K2_per_mol_of_atoms": 1.3, "density_g_per_cm3": 5.49, "volume_Å3_per_atom": 23.84, "magnetic_order": "ferromagnetic", "kind_of_order_is_decided_in_this_method": false, "net_moment_μB_per_formula_unit": 1.0, "dimensions_of_bonding": 2, "is_polar": false, "nearest_neighbours_Å": {"Cu–Br": 2.49, "Rh–Br": 2.49}, "neighbours": {"Cu": "6 Br (5 at 2.49 to 2.62 and 1 at 3.08 Å) [CuBr₆ octahedron, uneven bonds, angles 77 to 96°]", "Rh": "6 Br (4 at 2.49 and 2 at 2.50 Å) [RhBr₆ octahedron, angles 87 to 93°]", "Br1": "3 Cu (2 at 2.49 and 1 at 2.62 Å)", "Br2": "1 Rh at 2.50 Å and 2 Cu at 2.56 Å", "Br3": "2 Rh at 2.49 Å (93° apart) and 1 Cu at 3.08 Å"}, "shortest_distances_of_other_pairs_Å": {"Cu–Cu": 3.44, "Rh–Rh": 3.62, "Cu–Rh": 3.94}, "lowest_mixture_of_other_formulas": [{"formula": "RhBr3", "space_group": "C2/m", "share_of_atoms": 0.444, "formation_energy_eV_per_atom": -0.563, "structure_is_from": "the Materials Project"}, {"formula": "Cu3Br4", "space_group": "P-43m", "share_of_atoms": 0.389, "formation_energy_eV_per_atom": -0.405, "structure_is_from": "OQMD"}, {"formula": "CuBr2", "space_group": "C2/m", "share_of_atoms": 0.167, "formation_energy_eV_per_atom": -0.422, "structure_is_from": "the Materials Project"}], "energy_above_that_mixture_meV_per_atom": 25}, "structure": {"cell": {"a": 14.021, "b": 3.62, "c": 8.643, "beta": 101.98}, "sites": [["Cu", "4i", 0.3272, 0, 0.6432], ["Rh", "2a", 0, 0, 0], ["Br", "4i", 0.1378, 0, 0.5352], ["Br", "4i", 0.1733, 0, 0.1481], ["Br", "4i", 0.4596, 0, 0.174]], "relaxed_in": "r²SCAN+rVV10", "before_relaxation": {"source": "a calculated one from the Alexandria database", "space_group": "C2/m", "cell": {"a": 15.373, "b": 3.665, "c": 9.059, "beta": 103.88}, "sites": [["Cu", "4i", 0.3304, 0, 0.6308], ["Rh", "2a", 0, 0, 0], ["Br", "4i", 0.1493, 0, 0.5463], ["Br", "4i", 0.1573, 0, 0.1659], ["Br", "4i", 0.4568, 0, 0.1585]]}}, "notes_on_the_results": {"notes": ["DFT reaches this structure both by itself and after a learned potential has taken the relaxation's first steps. No distortion of lower symmetry was looked for, except any that an order of spins or orbitals brings, so the crystal may be unstable against one.", "Through its 6 Br, Cu shares edges with 4 Cu and 2 Rh. Through its 6 Br, Rh shares edges with 4 Cu and 2 Rh.", "The strongest bonds, judged by their lengths, form layers, and the shortest contact between those is Br–Br at 3.59 Å.", "The magnetic order is undecided, since the lowest states are too close to rank with confidence."]}, "run_times": {"relaxation_and_ground_state": ["The learned potential PET-MAD, first guess at the structure, which DFT may not use (9 atoms): 21 s on 4 vCPUs (Intel Xeon).", "r²SCAN+rVV10 single point, 3 runs (9 atoms): from 15 s (144 k-points, light settings) to 23 s (60 k-points, spin-polarised) on 4 vCPUs (Intel Xeon), summing to 60 s.", "r²SCAN+rVV10 single point, 18 runs (spin-polarised, light settings): from 7 s (9 atoms, 150 k-points) to 31 s (18 atoms, 72 k-points) on 16 vCPUs (Intel Xeon), summing to 4.4 min.", "r²SCAN+rVV10 relaxation, 6 runs (spin-polarised): from 9 s (9 atoms, 80 k-points, 2 steps) to 92 s (18 atoms, 240 k-points, 2 steps) on 16 vCPUs, summing to 4.4 min.", "r²SCAN+rVV10 single point with band energies, 2 runs (9 atoms, 480 k-points, spin-polarised): 26 s (bands at 31 k-points) and 36 s (bands at 320 k-points) on 16 vCPUs (Intel Xeon).", "Together these used 2.7 vCPU-hours."]}}